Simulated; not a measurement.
{"formula": "ZrSi", "space_group": "Pnma", "property": "relaxed structure and ground state", "method": {"name": "vdW-DF2", "program": "VASP 6.6.1", "in_general": "The crystal is relaxed with density functional theory in VASP, a plane-wave PAW code, using vdW-DF2, a nonlocal van der Waals functional, with spin. DFT starts from a learned potential's guess (PET-MAD or PET-OMat) where that lies near the starting structure, and from the starting structure too where the guess goes far. A few collinear magnetic orders are tried wherever a moment survives, and the relaxation keeps the starting symmetry unless such an order lowers it. All this is at 0 K, for perfectly ordered crystals, without zero-point energy, spin–orbit coupling or a Hubbard U. VASP gives the energies, forces and stresses, and our own optimiser moves the atoms and the cell, with the stress corrected for the finite cutoff."}, "structure": {"cell": {"a": 7.164, "b": 3.859, "c": 5.404}, "sites": [["Zr", "4c", 0.1762, 0.25, 0.1257], ["Si", "4c", 0.0442, 0.25, 0.6405]], "relaxed_in": "vdW-DF2", "starting_structure": "a calculated one from the Materials Project", "before_relaxation": {"space_group": "Pnma", "cell": {"a": 7.007, "b": 3.793, "c": 5.317}, "sites": [["Zr", "4c", 0.1752, 0.25, 0.1246], ["Si", "4c", 0.0427, 0.25, 0.6369]]}}, "values": {"volume_Å3_per_atom": 18.67, "density_g_per_cm3": 5.3, "formation_energy_eV_per_atom": -0.633, "band_gap_eV": 0.0, "magnetic_order": "none"}, "notes_on_the_results": {"notes": ["Relaxed ZrSi: space group Pnma, 8 atoms in the primitive cell, 18.67 Å³ per atom, 5.30 g/cm³", "Neighbours: Zr has 7 Si at 2.78 to 3.00 Å and 6 Zr (2 at 3.46 and 4 at 3.48 Å). Si has 2 Si at 2.54 Å and 7 Zr at 2.78 to 3.00 Å.", "Formation energy: −0.633 eV per atom, from hcp Zr (space group P6_3/mmc) and Si (space group Fd-3m).", "Magnetism: no moments. No lower state came from starting with parallel spins.", "Band gap (vdW-DF2): none, as the valence and conduction bands overlap, by at least 0.57 eV. The density of states at the Fermi level, averaged over about 0.1 eV, is 0.24 per eV per atom."]}, "run_times": {"this_calculation": ["VASP, vdW-DF2 single point, 4 runs (8 atoms): from 31 s (36 k-points, spin-polarised, light settings) to 66 s (160 k-points, spin-polarised, light settings) on 16 vCPUs (AMD EPYC), summing to 3.1 min.", "The learned potential PET-OMat, finite-difference Hessian to precondition DFT's relaxation, 2 runs (8 atoms): 8 to 9 s each on 4 vCPUs (AMD EPYC).", "VASP, vdW-DF2 relaxation, 2 runs (8 atoms): 2.6 min (120 k-points, 4 steps) and 3.0 min (320 k-points, 3 steps) on 16 vCPUs (AMD EPYC).", "VASP, vdW-DF2 single point with band energies (8 atoms, 280 k-points, bands at 655 k-points): 5.0 min on 16 vCPUs (AMD EPYC).", "Together these used 3.7 vCPU-hours."]}}